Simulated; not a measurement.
{"formula": "Gd(OH)3", "space_group": "P6_3/m", "property": "phonon spectrum", "method": {"name": "harmonic phonons by finite displacements in r²SCAN", "program": "The DFT code for the forces and phonopy 4.13 for the interpolation, with our own scripts for the force constants and sums", "known_error": "In our tests of r²SCAN on magnetic insulators, mostly with a U, the highest optical frequency at Γ, without any longitudinal shift, was typically 1% from the measured one and at worst 35% (17 crystals), and the entropy, which lacks the spins' part, up to 22% too low (4)."}, "notes": ["The force constants are from frozen waves at 4 distinct wavevectors, on a superlattice that is at least 7 Å across.", "Its magnetic state has less symmetry than its space group, as has any distortion that comes with it, which can split modes, and where it makes two kinds of one named point, the softer is listed.", "The LO–TO splitting is from Born charges and ε∞ found by perturbation theory with PBEsol, on the crystal as relaxed in PBEsol, so the longitudinal modes and the highest frequency are less sure than the rest.", "The optical frequencies at Γ are without the shift of the longitudinal modes.", "The sums over the modes are given whether or not the crystal survives to each temperature, and leave out anharmonicity, thermal expansion and the spins' part.", "An instability between the calculated wavevectors could be missed, as could a weak one to a uniform strain.", "The Debye temperature is that of a Debye spectrum with the same mean frequency, and can lie far from the usual one, which rests on the sound waves.", "Wavevectors q are in the reciprocal axes of the conventional cell.", "The remaining notes are on the crystal's structure and ground state.", "The gap in r²SCAN is typically 20 to 30% too narrow, by our tests.", "r²SCAN can choose the wrong magnetic order, or give one to a crystal that really has none."], "caution": "Some of these results are doubtful; see the notes after them.", "structure": {"cell": {"a": 6.339, "c": 3.609}, "sites": [["Gd", "2c", "1/3", "2/3", 0.25], ["O", "6h", 0.3943, 0.311, 0.25], ["H", "6h", 0.276, 0.1399, 0.25]], "relaxed_in": "r²SCAN", "starting_structure": "a measured one from the Crystallography Open Database"}, "values": {"has_imaginary_modes": false, "highest_frequency_cm-1": 3805, "optical_frequencies_at_gamma_cm-1": [113, 135, 135, 140, 199, 229, 229, 271, 271, 274, 274, 277, 277, 291, 311, 327, 342, 342, 381, 381, 396, 460, 460, 463, 619, 619, 678, 693, 693, 718, 721, 721, 761, 3787, 3796, 3796, 3796, 3796, 3797], "highest_longitudinal_frequency_at_gamma_cm-1": 3805, "frequencies_at_zone_boundary_cm-1": {"M": [48, 55, 92, 97, 110, 132, 134, 216, 221, 227, 234, 270, 276, 295, 305, 305, 309, 333, 355, 357, 363, 373, 398, 404, 424, 438, 441, 629, 648, 667, 679, 710, 730, 745, 749, 754, 3788, 3794, 3796, 3797, 3798, 3799], "L": [96, 96, 100, 101, 179, 179, 196, 196, 203, 203, 244, 244, 251, 251, 301, 301, 318, 318, 342, 342, 355, 355, 409, 409, 515, 516, 529, 529, 598, 598, 734, 734, 750, 751, 806, 806, 3791, 3791, 3794, 3794, 3794, 3795], "A": [101, 101, 101, 101, 180, 180, 215, 215, 215, 215, 250, 251, 276, 276, 276, 276, 312, 312, 346, 346, 346, 346, 399, 399, 540, 540, 540, 540, 593, 595, 751, 751, 752, 752, 773, 774, 3791, 3791, 3794, 3794, 3794, 3794]}, "dispersion_cm-1": {"(ζ, 0, 0)": {"ζ = 0": [0, 0, 0, 113, 135, 135, 140, 199, 229, 229, 271, 274, 274, 277, 277, 291, 311, 326, 327, 342, 381, 381, 396, 398, 460, 460, 463, 619, 619, 678, 693, 718, 721, 721, 751, 761, 3787, 3796, 3796, 3796, 3797, 3805], "ζ = 1/4*": [32, 35, 65, 106, 121, 135, 136, 201, 224, 228, 260, 275, 276, 285, 293, 297, 315, 322, 328, 349, 370, 381, 398, 410, 437, 450, 455, 624, 633, 671, 682, 715, 728, 736, 753, 754, 3788, 3795, 3796, 3796, 3798, 3802], "ζ = 1/2": [48, 55, 92, 97, 110, 132, 134, 216, 221, 227, 234, 270, 276, 295, 305, 305, 309, 333, 355, 357, 363, 373, 398, 404, 424, 438, 441, 629, 648, 667, 679, 710, 730, 745, 749, 754, 3788, 3794, 3796, 3797, 3798, 3799]}, "(ζ, ζ, 0)": {"ζ = 0": [0, 0, 0, 113, 135, 135, 140, 199, 229, 229, 271, 274, 274, 277, 277, 291, 311, 326, 327, 342, 381, 381, 396, 398, 460, 460, 463, 619, 619, 678, 693, 718, 721, 721, 751, 761, 3787, 3796, 3796, 3796, 3797, 3805], "ζ = 1/3*": [76, 76, 82, 92, 92, 131, 137, 223, 223, 238, 238, 248, 276, 291, 299, 299, 328, 328, 361, 361, 368, 369, 414, 414, 415, 425, 425, 641, 641, 671, 671, 724, 735, 735, 743, 754, 3788, 3795, 3797, 3797, 3798, 3798], "ζ = 1/2": [48, 55, 92, 97, 110, 132, 134, 216, 221, 227, 234, 270, 276, 295, 305, 305, 309, 333, 355, 357, 363, 373, 398, 404, 424, 438, 441, 629, 648, 667, 679, 710, 730, 745, 749, 754, 3788, 3794, 3796, 3797, 3798, 3799]}, "(0, 0, ζ)": {"ζ = 0": [0, 0, 0, 113, 135, 135, 199, 229, 229, 271, 271, 274, 274, 277, 277, 289, 311, 327, 342, 342, 381, 381, 396, 460, 460, 463, 582, 619, 619, 678, 693, 693, 718, 721, 721, 761, 3787, 3796, 3796, 3796, 3796, 3797], "ζ = 1/4*": [25, 25, 122, 129, 129, 152, 219, 219, 219, 238, 238, 266, 270, 270, 295, 295, 325, 335, 344, 344, 365, 365, 372, 438, 495, 495, 583, 583, 585, 636, 714, 714, 739, 747, 747, 779, 3788, 3795, 3795, 3795, 3795, 3795], "ζ = 1/2": [101, 101, 101, 101, 180, 180, 215, 215, 215, 215, 250, 251, 276, 276, 276, 276, 312, 312, 346, 346, 346, 346, 399, 399, 540, 540, 540, 540, 593, 595, 751, 751, 752, 752, 773, 774, 3791, 3791, 3794, 3794, 3794, 3794]}}, "density_of_states": {"bin_width_cm-1": 200, "percent_of_modes": [16, 38, 14, 17, 1, 0, 0, 0, 0, 0, 0, 0, 0, 0, 0, 0, 0, 0, 14, 0]}, "mean_frequency_cm-1": 869, "mean_frequency_by_element_cm-1": {"Gd": 132, "O": 384, "H": 1600}, "debye_temperature_of_the_mean_frequency_K": 1667, "widest_gap_cm-1": 2974, "branch_groups": [{"branches": 36, "range_cm-1": [0, 813], "kinetic_energy_percent": {"O": 49, "H": 34, "Gd": 17}}, {"branches": 6, "range_cm-1": [3787, 3805], "kinetic_energy_percent": {"H": 94}}], "zero_point_energy_meV_per_atom": 161.6, "vibrational_free_energy_meV_per_atom": {"50 K": 161, "100 K": 160, "200 K": 153, "298 K": 140, "600 K": 69, "1000 K": -72}, "vibrational_entropy_J_per_K_mol_atoms": {"50 K": 1.2, "100 K": 3.8, "200 K": 10.2, "298 K": 15.8, "600 K": 28.4, "1000 K": 38.9}, "isochoric_heat_capacity_J_per_K_mol_atoms": {"50 K": 2.2, "100 K": 6.1, "200 K": 12.4, "298 K": 15.9, "600 K": 19.6, "1000 K": 21.2}, "isochoric_specific_heat_at_298_K_J_per_g_K": 0.533, "mean_on_site_force_constant_N_per_m": {"Gd": 231, "O": 367, "H": 284}, "rms_displacement_along_one_axis_at_298_K_Å": null, "rms_displacement_along_one_axis_at_0_K_Å": null, "rms_displacement_by_axis_at_298_K_Å": null}, "measured": ["The measured standard entropy is 18.09 J/(K·mol of atoms), at 298 K (quoted by Pan and Zhu, arXiv:2405.03515, 2024).", "A measured entropy includes any share of the spins and of the conduction electrons, and what expansion adds, which a value at a fixed volume leaves out.", "Measured on Gd(HO)3 (P63/m): highest zone-centre phonon 3615 cm⁻¹ (nanostructure, FTIR).", "Measured: standard entropy 126.63 J/(mol K) (hexagonal, 298 K).", "Measured: standard entropy 126.6 J/(mol K) (298.15 K, low-temperature calorimetry)."], "ground_state": {"method": "r²SCAN", "program": "dft", "energy_above_hull_meV_per_atom": 0, "magnetic_order": "antiferromagnetic"}, "notes_on_the_results": {"notes": ["No mode is imaginary at the wavevectors that were calculated. Between them the interpolation dips to 20i cm⁻¹ in a few modes, which is probably its own error. Calculated directly at q = (0, 0, 1/6), where it gave 19i, the lowest mode is 32 cm⁻¹.", "The zone's boundary is listed only where a wave doubles the cell. The softest mode there has 76% of its kinetic energy on Gd and 22% on O, and moves the atoms mostly perpendicular to c. O moves furthest.", "The displacements are unsettled and may be far off, and the sums at 50 to 200 K are less sure than the rest, since they rest on the longest waves, which the interpolation makes too soft.", "The forces are those of its calculated antiferromagnetic order at 0 K.", "The dispersion's lines are in the reciprocal axes of the conventional cell, and run from Γ up to the wave that doubles the primitive cell. A point with * is interpolated, which is least sure for the lowest branches, and can make a real mode imaginary. At ζ = 0 the longitudinal modes have their shift for that direction. On a superlattice under 10 Å across, a low mode with * can be off by half or more, as one was in our test of HfVGe. The moments make some equivalent directions unlike. Each line is only one of those, and its indices don't say which. Here the interpolation may well make the lowest modes too soft."]}, "run_times": {"this_property": ["r²SCAN single point, 72 runs (spin-polarised): from 10 s (28 atoms, 4×4×4 k-mesh) to 2.6 min (84 atoms, 32 k-points) on 16 vCPUs (AMD EPYC), summing to 43 min.", "PBEsol single point (28 atoms, 4×4×4 k-mesh, spin-polarised): 12 s on 4 vCPUs (AMD EPYC).", "PBEsol single point (28 atoms, 180 k-points, spin-polarised): 9 s on 16 vCPUs (AMD EPYC).", "PBEsol relaxation (28 atoms, 4×4×4 k-mesh, spin-polarised, 9 steps): 13 s on 16 vCPUs (AMD EPYC).", "PBEsol single point with band energies, 2 runs (28 atoms, 180 k-points, spin-polarised): 12 s (bands at 4 k-points) and 14 s (bands at 74 k-points) on 16 vCPUs (AMD EPYC).", "PBEsol DFPT permittivity and Born charges with their ground state (28 atoms, 4×4×4 k-mesh, spin-polarised): 97 s on 16 vCPUs (AMD EPYC).", "phonopy, phonon spectrum and thermal properties from given force constants (14 atoms): 9 s on 4 vCPUs (AMD EPYC).", "phonopy, phonon density of states from given force constants (14 atoms): 5 s on 4 vCPUs (AMD EPYC).", "phonopy, phonon dispersion from given force constants (14 atoms): 1 s on 4 vCPUs (AMD EPYC).", "Together these used 12 vCPU-hours."]}}